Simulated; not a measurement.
{"formula": "Cu2AsTeSe2", "space_group": "Cmc2_1", "property": "relaxed structure and formation energy", "method": {"name": "r²SCAN", "program": "dft", "known_error": "On compounds other than oxides and halides in our tests, it missed measured formation enthalpies by 0.06 eV per atom and volumes by 1.6% on average. Its competing phases and elements may have used any of our builds. Put on one zero, their energies agreed within 0.13 meV per atom in nine of ten, but about one magnetic run in fifty ended in another state."}, "notes": ["A learned potential took the relaxation's first steps, and DFT finished it. No distortion of lower symmetry was looked for, except any that an order of spins or orbitals brings, so the crystal may be unstable against one.", "The values with spin–orbit coupling rest on a further run, with no atom moved. All the others leave it out.", "The hull is built from a list of measured and predicted phases of these elements, in the same method. Most of those were relaxed by a learned potential and then loosely by DFT, which in a few left the potential's cell as it was.", "In our tests the cohesive energies of 22 transition metals missed by 0.4 eV per atom on average, and a compound carries its elements' errors in proportion.", "The states at the Fermi level are averaged over about 0.1 eV.", "Our list of phases has no other structure of this formula, so none was compared."], "structure": {"cell": {"a": 11.72, "b": 7.627, "c": 6.463}, "sites": [["Cu", "8b", 0.1826, 0.1489, 0], ["As", "4a", 0, 0.2979, 0.4562], ["Te", "4a", 0, 0.2861, 0.8599], ["Se", "8b", 0.1797, 0.1454, 0.3679]], "relaxed_in": "r²SCAN", "before_relaxation": {"source": "a calculated one from the Alexandria database", "space_group": "Cmc2_1", "cell": {"a": 11.853, "b": 7.632, "c": 6.562}, "sites": [["Cu", "8b", 0.1817, 0.1508, 0], ["As", "4a", 0, 0.3012, 0.4539], ["Te", "4a", 0, 0.29, 0.8582], ["Se", "8b", 0.1799, 0.1451, 0.3656]]}}, "values": {"formation_energy_eV_per_atom": -0.091, "energy_above_hull_meV_per_atom": 63, "cohesive_energy_eV_per_atom": 3.09, "band_gap_eV": 0.0, "states_at_fermi_level_per_eV_per_atom": 0.55, "unenhanced_sommerfeld_coefficient_mJ_per_K2_per_mol_of_atoms": 1.29, "density_g_per_cm3": 5.61, "volume_Å3_per_atom": 24.07, "magnetic_order": "none", "formation_energy_with_spin_orbit_eV_per_atom": -0.091, "band_gap_with_spin_orbit_eV": 0.0, "states_at_fermi_level_with_spin_orbit_per_eV_per_atom": 0.52, "dimensions_of_bonding": 3, "is_polar": true, "nearest_neighbours_Å": {"Cu–Se": 2.38, "As–Se": 2.47, "Cu–Te": 2.55}, "neighbours": {"Cu": "3 Se (1 at 2.38, 1 at 2.40 and 1 at 2.41 Å) and 1 Te at 2.55 Å [CuSe₃Te tetrahedron, angles 100 to 119°]", "As": "2 Se at 2.47 Å and 1 Te at 2.61 Å", "Te": "2 Cu at 2.55 Å and 1 As at 2.61 Å", "Se": "3 Cu (1 at 2.38, 1 at 2.40 and 1 at 2.41 Å) and 1 As at 2.47 Å"}, "shortest_distances_of_other_pairs_Å": {"Cu–Cu": 3.91}, "lowest_mixture_of_other_formulas": [{"formula": "CuAsSe", "space_group": "Pnma", "share_of_atoms": 0.5, "formation_energy_eV_per_atom": -0.172, "structure_is_from": "the Materials Project"}, {"formula": "CuSe", "space_group": "P-3m1", "share_of_atoms": 0.333, "formation_energy_eV_per_atom": -0.203, "structure_is_from": "our own calculations"}, {"formula": "Te", "share_of_atoms": 0.167}], "energy_above_that_mixture_meV_per_atom": 63}, "notes_on_the_results": {"notes": ["Through its 3 Se, Cu shares corners with 6 Cu (Cu–Se–Cu 110 to 118°). That count leaves out As and Te.", "The formation energy is relative to fcc Cu, black As (not its usual form), trigonal Te and trigonal Se.", "The CuAsSe in the mixture lies 3 meV per atom below a measured form, which is in space group Pbcn (COD 1528199).", "No lower state came from starting with parallel or opposed spins. The first, coarse run had moments, which died in the relaxation."]}, "run_times": {"relaxation_and_ground_state": ["The learned potential PET-MAD, first guess at the structure, which DFT may not use (12 atoms): 9 s on 4 vCPUs (Intel Xeon).", "r²SCAN single point, 6 runs (12 atoms): from 48 s (128 k-points, light settings) to 97 s (120 k-points, spin-polarised, light settings) on 4 vCPUs (Intel Xeon), summing to 6.8 min.", "r²SCAN single point, 6 runs: from 14 s (12 atoms, 360 k-points) to 50 s (24 atoms, 64 k-points, spin-polarised, light settings) on 16 vCPUs, summing to 2.7 min.", "r²SCAN relaxation, 2 runs (12 atoms, 5 steps): 28 s (144 k-points, spin-polarised) and 46 s (360 k-points) on 16 vCPUs.", "r²SCAN single point with band energies (12 atoms, 150 k-points, bands at 136 k-points): 19 s on 16 vCPUs (AMD EPYC).", "r²SCAN single point with density of states (12 atoms, 105 k-points, 840-point k-mesh for the density of states): 49 s on 16 vCPUs (Intel Xeon).", "r²SCAN+SOC single point with density of states (12 atoms, 105 k-points, 840-point k-mesh for the density of states): 57 s on 16 vCPUs (AMD EPYC).", "Together these used 2.1 vCPU-hours."]}}